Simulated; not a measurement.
{"formula": "C18H14N4OS", "space_group": "P2_1", "property": "effective masses", "method": {"name": "r²SCAN+rVV10 without spin–orbit coupling or phonons, as the bare bands' conductivity masses, averaged over each edge's carriers at 300 K", "program": "The DFT code and BoltzTraP2 26.3.1"}, "notes": ["A carrier's mass is the harmonic mean over directions.", "The distance to the next band is the least at one k-point, among the states within 0.1 eV of the edge.", "A density-of-states mass gives the effective density of states at 300 K, and can lie under the conductivity mass where a band isn't parabolic.", "Values are capped at 50 mₑ. A heavier mass is only rough, and the interpolation's noise can make it far too light.", "Coordinates of k are in the reciprocal axes of the conventional cell.", "The remaining notes are on the crystal's structure and ground state.", "In a crystal of molecules, the gap in r²SCAN+rVV10 was typically 35 to 45% narrower than by G₀W₀ in our tests."], "caution": "Some of these results are doubtful; see the notes after them.", "values": {"electron_mass_mₑ": 15, "electron_masses_by_direction_mₑ": {"along b": 6.7, "at 19° from the normal to the bc plane": 25, "at 19° from c": "over 50"}, "electron_density_of_states_mass_mₑ": 8.7, "effective_density_of_conduction_states_at_300_K_per_cm3": 6.4e+20, "conduction_bottom_at": "Γ", "distance_to_the_next_conduction_band_eV": 0.0, "hole_mass_mₑ": 28, "hole_masses_by_direction_mₑ": {"along a": 10, "along b": "over 50", "normal to the ab plane": "over 50"}, "hole_density_of_states_mass_mₑ": 15, "effective_density_of_valence_states_at_300_K_per_cm3": 1.4e+21, "valence_top_at": "zone-boundary point k = (0.5, 0, 0)", "distance_to_the_next_valence_band_eV": 0.0}, "structure": {"cell": {"a": 7.966, "b": 10.164, "c": 9.803, "beta": 107.33}, "sites": [["C", "2a", 0.0097, 0, 0.2757], ["C", "2a", 0.0478, 0.6996, 0.2537], ["C", "2a", 0.1194, 0.3238, 0.0819], ["C", "2a", 0.1212, 0.6029, 0.7588], ["C", "2a", 0.1212, 0.6999, 0.6576], ["C", "2a", 0.1298, 0.4217, 0.9718], ["C", "2a", 0.1478, 0.4983, 0.3982], ["C", "2a", 0.1836, 0.6077, 0.3237], ["C", "2a", 0.2497, 0.6024, 0.8938], ["C", "2a", 0.2485, 0.7966, 0.6901], ["C", "2a", 0.2819, 0.4154, 0.47], ["C", "2a", 0.2854, 0.8256, 0.1999], ["C", "2a", 0.3335, 0.9494, 0.1396], ["C", "2a", 0.3584, 0.6324, 0.3236], ["C", "2a", 0.3811, 0.6994, 0.9231], ["C", "2a", 0.3789, 0.7956, 0.8227], ["C", "2a", 0.4544, 0.4395, 0.4678], ["C", "2a", 0.4927, 0.5467, 0.3963], ["H", "2a", -0.0032, 0.3351, 0.1096], ["H", "2a", 0.0141, 0.4827, 0.4], ["H", "2a", 0.0197, 0.6975, 0.5554], ["H", "2a", 0.1237, 0.2236, 0.0428], ["H", "2a", 0.2293, 0.3397, 0.1774], ["H", "2a", 0.2555, 0.3324, 0.53], ["H", "2a", 0.2462, 0.873, 0.6129], ["H", "2a", 0.2484, 0.9706, 0.032], ["H", "2a", 0.3267, 0.0327, 0.2085], ["H", "2a", 0.3741, 0.0679, 0.6042], ["H", "2a", 0.4686, 0.9395, 0.1374], ["H", "2a", 0.4409, 0.874, 0.4763], ["H", "2a", 0.4782, 0.8724, 0.8478], ["H", "2a", 0.481, 0.6981, 0.0261], ["O", "2a", 0.1218, 0.9818, 0.3898], ["N", "2a", 0.0005, 0.9159, 0.1589], ["N", "2a", 0.1101, 0.807, 0.1937], ["N", "2a", 0.2503, 0.511, 0.9985], ["N", "2a", 0.4044, 0.7401, 0.2581], ["S", "2a", 0.1638, 0.188, 0.7568]], "relaxed_in": "r²SCAN+rVV10", "starting_structure": "a measured one from the Crystallography Open Database"}, "ground_state": {"method": "r²SCAN+rVV10", "program": "dft", "energy_above_hull_meV_per_atom": 223, "magnetic_order": "none"}, "notes_on_the_results": {"notes": ["Electrons, whose edge lies at Γ: 6.69 mₑ along b, 24.7 at 19° from the normal to the bc plane and 80 at 19° from c, with a harmonic mean of 14.8. Their density-of-states mass, with all bands and valleys, is 8.70 mₑ. At the edge's own wavevector, the next band lies 0.12 eV higher. Among the states within 0.1 eV of the edge, that vertical distance falls to zero.", "Holes, whose edge lies at the zone-boundary point k = (0.5, 0, 0): 10.3 mₑ along a, 110 along b and 660 normal to the ab plane, with a harmonic mean of 27.8. Their density-of-states mass, with all bands and valleys, is 14.8 mₑ. At the edge's own wavevector, the next band lies 0.02 eV lower. Among the states within 0.1 eV of the edge, that vertical distance falls to zero.", "HSE06 puts the valence top at zone-boundary point k = (0, 0, 0.5), so the holes' masses may differ from these."], "on_the_method": {"known_error": "We have no test on crystals of molecules or on bands as narrow as its electrons' and holes', whose masses depend strongly on the functional, and whose real carriers often hop as small polarons."}}, "run_times": {"this_property": ["r²SCAN+rVV10 single point with band energies, 5 runs (76 atoms, 16 k-points): from 15 s (bands at 26 k-points) to 5.0 min (bands at 320 k-points) on 16 vCPUs, summing to 9.6 min.", "BoltzTraP2, band interpolation and Boltzmann transport (76 atoms, 8 bands, 201 irreducible k-points): 3 s on 4 vCPUs (Intel Xeon).", "Together these used 2.6 vCPU-hours."]}}